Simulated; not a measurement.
{"formula": "Mo2BC", "space_group": "Cmcm", "property": "relaxed structure and ground state", "method": {"name": "r²SCAN", "program": "dft", "in_general": "The crystal is relaxed with density functional theory in a plane-wave PAW code, using r²SCAN, a meta-GGA functional, with spin. DFT starts from a learned potential's guess (PET-MAD or PET-OMat) where that lies near the starting structure, and from the starting structure too where the guess goes far. A few collinear magnetic orders are tried wherever a moment survives, and the relaxation keeps the starting symmetry unless such an order lowers it. All this is at 0 K, for perfectly ordered crystals, without zero-point energy, spin–orbit coupling, a Hubbard U or long-range dispersion forces."}, "values": {"volume_Å3_per_atom": 10.33, "density_g_per_cm3": 8.63, "formation_energy_eV_per_atom": -0.279, "cohesive_energy_eV_per_atom": 6.55, "band_gap_eV": 0.0, "magnetic_order": "none"}, "structure": {"cell": {"a": 3.098, "b": 17.408, "c": 3.065}, "sites": [["Mo", "4c", 0, 0.0718, 0.25], ["Mo", "4c", 0, 0.3153, 0.25], ["B", "4c", 0, 0.4716, 0.25], ["C", "4c", 0, 0.1914, 0.25]], "relaxed_in": "r²SCAN", "starting_structure": "a calculated one from the Materials Project", "before_relaxation": {"space_group": "Cmcm", "cell": {"a": 3.115, "b": 17.541, "c": 3.077}, "sites": [["Mo", "4c", 0, 0.0719, 0.25], ["Mo", "4c", 0, 0.3145, 0.25], ["B", "4c", 0, 0.4721, 0.25], ["C", "4c", 0, 0.1912, 0.25]]}}, "notes_on_the_results": {"notes": ["Relaxed Mo₂BC: space group Cmcm, 8 atoms in the primitive cell, 10.33 Å³ per atom, 8.63 g/cm³", "Neighbours: Mo1 has 1 C at 2.08 Å, 6 B (4 at 2.31 and 2 at 2.33 Å) and 10 Mo (6 at 2.93, 2 at 3.06 and 2 at 3.10 Å). Mo2 has 5 C (1 at 2.16 and 4 at 2.18 Å), 1 B at 2.72 Å and 12 Mo at 2.93 to 3.15 Å [MoC₅B octahedron, uneven bonds, angles 87 to 93°]. B has 2 B at 1.82 Å (114° apart) and 7 Mo (4 at 2.31, 2 at 2.33 and 1 at 2.72 Å). C has 6 Mo (1 at 2.08, 1 at 2.16 and 4 at 2.18 Å).", "Formation energy: −0.279 eV per atom, from bcc Mo (space group Im-3m), α-rhombohedral B (space group R-3m) and graphite (space group P6_3/mmc).", "Magnetism: no moments. No lower state came from starting with parallel or opposed spins.", "Band gap (r²SCAN): none, so it is a metal. The density of states at the Fermi level, averaged over about 0.1 eV, is 0.36 per eV per atom."]}, "run_times": {"this_calculation": ["r²SCAN single point, 13 runs: from 5 s (8 atoms, 384 k-points, light settings) to 32 s (16 atoms, 240 k-points, spin-polarised, light settings) on 4 vCPUs, summing to 3.1 min.", "r²SCAN relaxation, 2 runs (8 atoms): 14 s (1,056 k-points, 4 steps) and 23 s (560 k-points, 6 steps) on 4 vCPUs.", "r²SCAN single point with band energies (8 atoms, 640 k-points, bands at 418 k-points): 16 s on 4 vCPUs (Intel Xeon 6975P-C).", "Together these used 16 vCPU-minutes."]}}